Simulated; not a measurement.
{"formula": "V12Si3P", "space_group": "Pmmm", "property": "magnetic moments under pressure", "method": {"name": "r²SCAN, from cells of slightly less and more volume with the shape and atoms relaxed, at 0 K", "program": "dft", "known_error": "In our tests of r²SCAN on three strongly magnetic metals, the net moment's fall with pressure was within 12% of the measured one in two of them, but three times too small in YFe₂, and in 29 crystals whose d ln m/d ln V was 1 or more, another meta-GGA found no magnetic order in half, and typically differed by a factor of two in the rest."}, "caution": "The crystal's structure or ground state is in some doubt; see the notes after the results.", "values": {"log_moment_slope_with_log_volume": -0.98, "hydrostatic_bulk_modulus_GPa": 209}, "structure": {"cell": {"a": 4.658, "b": 4.657, "c": 9.323}, "sites": [["V", "2i", 0.2505, 0, 0], ["V", "2j", 0.2528, 0, 0.5], ["V", "2r", 0, 0.5, 0.1247], ["V", "2r", 0, 0.5, 0.3771], ["V", "4v", 0.5, 0.2525, 0.2527], ["Si", "1f", 0.5, 0.5, 0], ["Si", "2q", 0, 0, 0.2504], ["P", "1h", 0.5, 0.5, 0.5]], "relaxed_in": "r²SCAN", "starting_structure": "a guess, made by putting other elements into another crystal's structure, and relaxing or resizing it with learned potentials"}, "ground_state": {"method": "r²SCAN", "program": "dft", "energy_above_hull_meV_per_atom": 5, "magnetic_order": "ferromagnetic", "kind_of_order_is_decided_in_this_method": false}, "notes_on_the_results": {"notes": ["With 2% less and more volume (steps of 0.02 in ln V), and the shape and atoms relaxed, in the same magnetic order, the pressure changes by +4.35 and −4.01 GPa, which is a bulk modulus of 209 GPa. Each 1% of volume changes a by 0.34%, b by 0.34% and c by 0.32%.", "The integral of the spin density's size, which is 0.11 μB per atom, changes by +1.51% when squeezed and by −2.40% when stretched, so d ln m/d ln V is −0.98. The net moment changes by +0.030 and −0.046 μB per formula unit.", "The remaining notes are on the crystal's structure and ground state.", "The magnetic order is undecided, since the lowest states are too close to rank with confidence. DFT often gives a metal weak moments that the real one lacks, so this one's may not be real."]}, "run_times": {"this_property": ["r²SCAN relaxation in a fixed cell, 8 runs (16 atoms, 448 k-points, spin-polarised): from 36 s (4 steps) to 3.5 min (6 steps) on 16 vCPUs, summing to 16 min."]}}